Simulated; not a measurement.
{"formula": "CaAg12", "space_group": "I4/mmm", "property": "relaxed structure and formation energy", "method": {"name": "r²SCAN", "program": "dft", "known_error": "On alloys and other crystals with few anions or none in our tests, it missed measured formation enthalpies by 0.05 eV per atom and volumes by 1.5% on average. Its competing phases and elements may have used any of our builds. Put on one zero, their energies agreed within 0.13 meV per atom in nine of ten, but about one magnetic run in fifty ended in another state."}, "notes": ["A learned potential took the relaxation's first steps, and DFT finished it. No distortion of lower symmetry was looked for, except any that an order of spins or orbitals brings, so the crystal may be unstable against one.", "The hull is built from a list of measured and predicted phases of these elements, in the same method. Most of those were relaxed by a learned potential and then loosely by DFT, which in a few left the potential's cell as it was.", "In our tests the cohesive energies of 22 transition metals missed by 0.4 eV per atom on average, and a compound carries its elements' errors in proportion.", "The states at the Fermi level are averaged over about 0.1 eV.", "A label such as Ag1 counts that element's sites, in the structure's order.", "The formation energy is relative to fcc Ca and fcc Ag.", "Our list of phases has no other structure of this formula, so none was compared."], "values": {"formation_energy_eV_per_atom": -0.048, "energy_above_hull_meV_per_atom": 28, "cohesive_energy_eV_per_atom": 2.86, "band_gap_eV": 0.0, "states_at_fermi_level_per_eV_per_atom": 0.31, "unenhanced_sommerfeld_coefficient_mJ_per_K2_per_mol_of_atoms": 0.72, "density_g_per_cm3": 8.96, "volume_Å3_per_atom": 19.02, "magnetic_order": "none", "dimensions_of_bonding": 3, "is_polar": false, "nearest_neighbours_Å": {"Ag–Ag": 2.74, "Ca–Ag": 3.34}, "neighbours": {"Ca": "20 Ag (4 at 3.34, 8 at 3.43 and 8 at 3.63 Å)", "Ag1": "10 Ag (2 at 2.74, 4 at 2.76 and 4 at 2.91 Å) and 2 Ca at 3.63 Å [icosahedron]", "Ag2": "13 Ag at 2.81 to 3.39 Å and 1 Ca at 3.34 Å", "Ag3": "10 Ag (4 at 2.76, 2 at 2.91 and 4 at 3.03 Å) and 2 Ca at 3.43 Å [distorted icosahedron]"}, "lowest_mixture_of_other_formulas": [{"formula": "Ag", "share_of_atoms": 0.654}, {"formula": "Ca2Ag7", "space_group": "Cmcm", "share_of_atoms": 0.346, "formation_energy_eV_per_atom": -0.218, "structure_is_from": "the Materials Project"}], "energy_above_that_mixture_meV_per_atom": 28}, "structure": {"cell": {"a": 9.494, "c": 5.486}, "sites": [["Ca", "2a", 0, 0, 0], ["Ag", "8f", 0.25, 0.25, 0.25], ["Ag", "8i", 0.3521, 0, 0], ["Ag", "8j", 0.2833, 0.5, 0]], "relaxed_in": "r²SCAN", "before_relaxation": {"source": "a calculated one from the Alexandria database", "space_group": "I4/mmm", "cell": {"a": 9.659, "c": 5.476}, "sites": [["Ca", "2a", 0, 0, 0], ["Ag", "8f", 0.25, 0.25, 0.25], ["Ag", "8i", 0.3528, 0, 0], ["Ag", "8j", 0.2844, 0.5, 0]]}}, "notes_on_the_results": {"notes": ["The relaxed crystal is itself among the listed phases, one from Alexandria.", "No lower state came from starting with parallel spins."]}, "run_times": {"relaxation_and_ground_state": ["The learned potential PET-MAD, first guess at the structure, which DFT may not use (13 atoms): 13 s on 4 vCPUs (AMD EPYC).", "r²SCAN single point, 5 runs (13 atoms): from 18 s (45 k-points, spin-polarised) to 47 s (360 k-points) on 4 vCPUs (Intel Xeon), summing to 2.5 min.", "r²SCAN relaxation, 2 runs (13 atoms, 4 steps): 18 s (160 k-points) and 19 s (360 k-points) on 16 vCPUs (Intel Xeon).", "r²SCAN single point with band energies (13 atoms, 180 k-points, bands at 94 k-points): 22 s on 16 vCPUs (Intel Xeon).", "Together these used 27 vCPU-minutes."]}}